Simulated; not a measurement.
{"series": "Si–Si + NH₃ → Si–NH₂ + H–Si, at the vacancy that O200 leaves in a stack of SiO₂ on Si(001) (model 3), and in stacks of the same bonding, by the channel's share of Ge", "what_changes": "the channel's share of Ge", "about": "These values are gathered from the members' own records, and the series may have further members that aren't given here. A pair of members is compared in the methods that have both. The methods disagree on it if two put it in opposite orders, each by more than any stated margin, and it's otherwise too close to tell if one is within that margin. Signs are counted likewise. A percentage is null where the mean size is within the margin. Agreement between methods doesn't show that they're right.", "quantities": [{"quantity": "the barrier from the start, in eV", "methods_and_checks": [{"for": ["0%: a vacancy of O, with Si"], "about": "Plane-wave PAW DFT, with waves that fade out about a cutoff of 510 eV and end at 561, the one k-point (¼, ¼, ¼) and 0.01 eV of Gaussian smearing. A learned potential proposed each route, and r²SCAN and HSE06 each relaxed its ends and its elastic band, unless a member's note says otherwise. The other hybrids are single points on HSE06's path, and the other functionals on r²SCAN's. Each member has its own lowest route, so the partner atoms can differ, as well as what the series changes. A route has a start and an end. Each is this route's own local minimum, with the reactants or the products side by side, and their lowest form can lie well under it. A site alone was relaxed once from the clean stack's structure, with no search for lower forms. Against 10 measured activation energies of H₂'s reaction with dangling bonds and of the H's loss, with zero-point terms, HSE06 was 0.35 eV off on average (16% of their size). That missed our marks, but beat predicting no change between like cases. The others' mean misses were: HISS 0.36 eV (17%), r²SCAN 0.39 eV (18%). At the Si and Ge of a channel, its barriers counted from H₂ in the gas were on average 0.33 eV too low (21%), and its energies to free an H atom 0.48 eV too high (18%). Some of the measured barriers count from H₂ dissolved in the oxide, which could move that first error by 0.1 eV (6%) either way. Those are all in Si, SiGe, SiC or SiO₂, and no other material's, passivant's or step's energy was checked. On SiO₂ on Si(001) (model 3): The disorder of so small a cell leaves a built-in field of about 0.5 V/nm in the film, in HSE06, which shifts its levels with depth."}, {"for": ["25%: a vacancy of O, with Si₀.₇₅Ge₀.₂₅"], "about": "Plane-wave PAW DFT, with waves that fade out about a cutoff of 510 eV and end at 561, the one k-point (¼, ¼, ¼) and 0.01 eV of Gaussian smearing. A learned potential proposed each route, and r²SCAN and HSE06 each relaxed its ends and its elastic band, unless a member's note says otherwise. The other hybrids are single points on HSE06's path, and the other functionals on r²SCAN's. Each member has its own lowest route, so the partner atoms can differ, as well as what the series changes. A route has a start and an end. Each is this route's own local minimum, with the reactants or the products side by side, and their lowest form can lie well under it. A site alone was relaxed once from the clean stack's structure, with no search for lower forms. Against 10 measured activation energies of H₂'s reaction with dangling bonds and of the H's loss, with zero-point terms, HSE06 was 0.35 eV off on average (16% of their size). That missed our marks, but beat predicting no change between like cases. The others' mean misses were: HISS 0.36 eV (17%), r²SCAN 0.39 eV (18%). At the Si and Ge of a channel, its barriers counted from H₂ in the gas were on average 0.33 eV too low (21%), and its energies to free an H atom 0.48 eV too high (18%). Some of the measured barriers count from H₂ dissolved in the oxide, which could move that first error by 0.1 eV (6%) either way. Those are all in Si, SiGe, SiC or SiO₂, and no other material's, passivant's or step's energy was checked. On SiO₂ on strained Si₀.₇₅Ge₀.₂₅(001): The disorder of so small a cell leaves a built-in field of about 0.5 V/nm in the film, in HSE06, which shifts its levels with depth. The alloy's order has two planes of pure Si and two of half Ge in turn, which a trend with depth will follow. The three planes beside interface 2 have no Ge."}], "members": [{"member": "0%: a vacancy of O, with Si", "note": "In HSE06 and r²SCAN the program warned that an end may lie above its minimum, which would make the barrier from it too low. In HSE06 the path passes a well of at least 0.44 eV, so it is more than one step, and only one of its tops was climbed. In HSE06 the path dips at least 0.44 eV under its end on that side of the top, so the barrier from that dip is higher. In r²SCAN an atom over 5 Å away moves by over 0.4 Å between the ends, so the energies may include a change in the stack itself. In r²SCAN the path passes a well of at least 0.25 eV, so it is more than one step, and only one of its tops was climbed. In r²SCAN the path dips at least 0.25 eV under its end on that side of the top, so the barrier from that dip is higher.", "HSE06": 0.82, "HISS": 0.8, "r²SCAN": 0.86, "r²SCAN+rVV10": 0.87, "RPBE": 0.89}, {"member": "25%: a vacancy of O, with Si₀.₇₅Ge₀.₂₅", "note": "In HSE06 and r²SCAN the program warned that an end may lie above its minimum, which would make the barrier from it too low. In HSE06 the path passes a well of at least 0.38 eV, so it is more than one step, and only one of its tops was climbed. In HSE06 the path dips at least 0.38 eV under its end on that side of the top, so the barrier from that dip is higher. In r²SCAN an atom over 5 Å away moves by over 0.4 Å between the ends, so the energies may include a change in the stack itself. In r²SCAN the path passes a well of at least 0.35 eV, so it is more than one step, and only one of its tops was climbed. In r²SCAN the path dips at least 0.35 eV under its end on that side of the top, so the barrier from that dip is higher.", "HSE06": 0.88, "HISS": 0.86, "r²SCAN": 0.9, "r²SCAN+rVV10": 0.91, "RPBE": 0.96}], "agreement": {"margin": 0.05, "all methods": {"on_each_member's_sign": {"agree": 2, "disagree": 0}, "on_each_pair's_order": {"agree": 0, "disagree": 0, "too_close_to_tell": 1}}, "HISS against HSE06": {"on_each_member's_sign": {"agree": 2, "disagree": 0}, "on_each_pair's_order": {"agree": 1, "disagree": 0}, "mean_difference": -0.02, "mean_absolute_difference_as_percent_of_the_mean_size": 2.4, "mean_absolute_difference_in_changes_between_members_as_percent_of_their_mean_size": 0.0}, "r²SCAN against HSE06": {"on_each_member's_sign": {"agree": 2, "disagree": 0}, "on_each_pair's_order": {"agree": 0, "disagree": 0, "too_close_to_tell": 1}, "mean_difference": 0.03, "mean_absolute_difference_as_percent_of_the_mean_size": 3.5, "mean_absolute_difference_in_changes_between_members_as_percent_of_their_mean_size": 33.3}, "r²SCAN+rVV10 against HSE06": {"on_each_member's_sign": {"agree": 2, "disagree": 0}, "on_each_pair's_order": {"agree": 0, "disagree": 0, "too_close_to_tell": 1}, "mean_difference": 0.04, "mean_absolute_difference_as_percent_of_the_mean_size": 4.7, "mean_absolute_difference_in_changes_between_members_as_percent_of_their_mean_size": 33.3}, "RPBE against HSE06": {"on_each_member's_sign": {"agree": 2, "disagree": 0}, "on_each_pair's_order": {"agree": 1, "disagree": 0}, "mean_difference": 0.075, "mean_absolute_difference_as_percent_of_the_mean_size": 8.8, "mean_absolute_difference_in_changes_between_members_as_percent_of_their_mean_size": 16.7}}}, {"quantity": "the reverse barrier, in eV", "methods_and_checks": [{"for": ["0%: a vacancy of O, with Si"], "about": "Plane-wave PAW DFT, with waves that fade out about a cutoff of 510 eV and end at 561, the one k-point (¼, ¼, ¼) and 0.01 eV of Gaussian smearing. A learned potential proposed each route, and r²SCAN and HSE06 each relaxed its ends and its elastic band, unless a member's note says otherwise. The other hybrids are single points on HSE06's path, and the other functionals on r²SCAN's. Each member has its own lowest route, so the partner atoms can differ, as well as what the series changes. A route has a start and an end. Each is this route's own local minimum, with the reactants or the products side by side, and their lowest form can lie well under it. A site alone was relaxed once from the clean stack's structure, with no search for lower forms. Against 10 measured activation energies of H₂'s reaction with dangling bonds and of the H's loss, with zero-point terms, HSE06 was 0.35 eV off on average (16% of their size). That missed our marks, but beat predicting no change between like cases. The others' mean misses were: HISS 0.36 eV (17%), r²SCAN 0.39 eV (18%). At the Si and Ge of a channel, its barriers counted from H₂ in the gas were on average 0.33 eV too low (21%), and its energies to free an H atom 0.48 eV too high (18%). Some of the measured barriers count from H₂ dissolved in the oxide, which could move that first error by 0.1 eV (6%) either way. Those are all in Si, SiGe, SiC or SiO₂, and no other material's, passivant's or step's energy was checked. On SiO₂ on Si(001) (model 3): The disorder of so small a cell leaves a built-in field of about 0.5 V/nm in the film, in HSE06, which shifts its levels with depth."}, {"for": ["25%: a vacancy of O, with Si₀.₇₅Ge₀.₂₅"], "about": "Plane-wave PAW DFT, with waves that fade out about a cutoff of 510 eV and end at 561, the one k-point (¼, ¼, ¼) and 0.01 eV of Gaussian smearing. A learned potential proposed each route, and r²SCAN and HSE06 each relaxed its ends and its elastic band, unless a member's note says otherwise. The other hybrids are single points on HSE06's path, and the other functionals on r²SCAN's. Each member has its own lowest route, so the partner atoms can differ, as well as what the series changes. A route has a start and an end. Each is this route's own local minimum, with the reactants or the products side by side, and their lowest form can lie well under it. A site alone was relaxed once from the clean stack's structure, with no search for lower forms. Against 10 measured activation energies of H₂'s reaction with dangling bonds and of the H's loss, with zero-point terms, HSE06 was 0.35 eV off on average (16% of their size). That missed our marks, but beat predicting no change between like cases. The others' mean misses were: HISS 0.36 eV (17%), r²SCAN 0.39 eV (18%). At the Si and Ge of a channel, its barriers counted from H₂ in the gas were on average 0.33 eV too low (21%), and its energies to free an H atom 0.48 eV too high (18%). Some of the measured barriers count from H₂ dissolved in the oxide, which could move that first error by 0.1 eV (6%) either way. Those are all in Si, SiGe, SiC or SiO₂, and no other material's, passivant's or step's energy was checked. On SiO₂ on strained Si₀.₇₅Ge₀.₂₅(001): The disorder of so small a cell leaves a built-in field of about 0.5 V/nm in the film, in HSE06, which shifts its levels with depth. The alloy's order has two planes of pure Si and two of half Ge in turn, which a trend with depth will follow. The three planes beside interface 2 have no Ge."}], "members": [{"member": "0%: a vacancy of O, with Si", "note": "In HSE06 and r²SCAN the program warned that an end may lie above its minimum, which would make the barrier from it too low. In HSE06 the path passes a well of at least 0.44 eV, so it is more than one step, and only one of its tops was climbed. In HSE06 the path dips at least 0.44 eV under its end on that side of the top, so the barrier from that dip is higher. In r²SCAN an atom over 5 Å away moves by over 0.4 Å between the ends, so the energies may include a change in the stack itself. In r²SCAN the path passes a well of at least 0.25 eV, so it is more than one step, and only one of its tops was climbed. In r²SCAN the path dips at least 0.25 eV under its end on that side of the top, so the barrier from that dip is higher.", "HSE06": 1.0, "HISS": 1.08, "r²SCAN": 1.06, "r²SCAN+rVV10": 1.05, "RPBE": 1.0}, {"member": "25%: a vacancy of O, with Si₀.₇₅Ge₀.₂₅", "note": "In HSE06 and r²SCAN the program warned that an end may lie above its minimum, which would make the barrier from it too low. In HSE06 the path passes a well of at least 0.38 eV, so it is more than one step, and only one of its tops was climbed. In HSE06 the path dips at least 0.38 eV under its end on that side of the top, so the barrier from that dip is higher. In r²SCAN an atom over 5 Å away moves by over 0.4 Å between the ends, so the energies may include a change in the stack itself. In r²SCAN the path passes a well of at least 0.35 eV, so it is more than one step, and only one of its tops was climbed. In r²SCAN the path dips at least 0.35 eV under its end on that side of the top, so the barrier from that dip is higher.", "HSE06": 1.0, "HISS": 1.08, "r²SCAN": 1.05, "r²SCAN+rVV10": 1.03, "RPBE": 0.99}], "agreement": {"margin": 0.05, "all methods": {"on_each_member's_sign": {"agree": 2, "disagree": 0}, "on_each_pair's_order": {"agree": 0, "disagree": 0, "too_close_to_tell": 1}}, "HISS against HSE06": {"on_each_member's_sign": {"agree": 2, "disagree": 0}, "on_each_pair's_order": {"agree": 0, "disagree": 0, "too_close_to_tell": 1}, "mean_difference": 0.08, "mean_absolute_difference_as_percent_of_the_mean_size": 8.0, "mean_absolute_difference_in_changes_between_members_as_percent_of_their_mean_size": null}, "r²SCAN against HSE06": {"on_each_member's_sign": {"agree": 2, "disagree": 0}, "on_each_pair's_order": {"agree": 0, "disagree": 0, "too_close_to_tell": 1}, "mean_difference": 0.055, "mean_absolute_difference_as_percent_of_the_mean_size": 5.5, "mean_absolute_difference_in_changes_between_members_as_percent_of_their_mean_size": null}, "r²SCAN+rVV10 against HSE06": {"on_each_member's_sign": {"agree": 2, "disagree": 0}, "on_each_pair's_order": {"agree": 0, "disagree": 0, "too_close_to_tell": 1}, "mean_difference": 0.04, "mean_absolute_difference_as_percent_of_the_mean_size": 4.0, "mean_absolute_difference_in_changes_between_members_as_percent_of_their_mean_size": null}, "RPBE against HSE06": {"on_each_member's_sign": {"agree": 2, "disagree": 0}, "on_each_pair's_order": {"agree": 0, "disagree": 0, "too_close_to_tell": 1}, "mean_difference": -0.005, "mean_absolute_difference_as_percent_of_the_mean_size": 0.5, "mean_absolute_difference_in_changes_between_members_as_percent_of_their_mean_size": null}}}, {"quantity": "the reaction energy, in eV", "methods_and_checks": [{"for": ["0%: a vacancy of O, with Si"], "about": "Plane-wave PAW DFT, with waves that fade out about a cutoff of 510 eV and end at 561, the one k-point (¼, ¼, ¼) and 0.01 eV of Gaussian smearing. A learned potential proposed each route, and r²SCAN and HSE06 each relaxed its ends and its elastic band, unless a member's note says otherwise. The other hybrids are single points on HSE06's path, and the other functionals on r²SCAN's. Each member has its own lowest route, so the partner atoms can differ, as well as what the series changes. A route has a start and an end. Each is this route's own local minimum, with the reactants or the products side by side, and their lowest form can lie well under it. A site alone was relaxed once from the clean stack's structure, with no search for lower forms. Against 10 measured activation energies of H₂'s reaction with dangling bonds and of the H's loss, with zero-point terms, HSE06 was 0.35 eV off on average (16% of their size). That missed our marks, but beat predicting no change between like cases. The others' mean misses were: HISS 0.36 eV (17%), r²SCAN 0.39 eV (18%). At the Si and Ge of a channel, its barriers counted from H₂ in the gas were on average 0.33 eV too low (21%), and its energies to free an H atom 0.48 eV too high (18%). Some of the measured barriers count from H₂ dissolved in the oxide, which could move that first error by 0.1 eV (6%) either way. Those are all in Si, SiGe, SiC or SiO₂, and no other material's, passivant's or step's energy was checked. On SiO₂ on Si(001) (model 3): The disorder of so small a cell leaves a built-in field of about 0.5 V/nm in the film, in HSE06, which shifts its levels with depth."}, {"for": ["25%: a vacancy of O, with Si₀.₇₅Ge₀.₂₅"], "about": "Plane-wave PAW DFT, with waves that fade out about a cutoff of 510 eV and end at 561, the one k-point (¼, ¼, ¼) and 0.01 eV of Gaussian smearing. A learned potential proposed each route, and r²SCAN and HSE06 each relaxed its ends and its elastic band, unless a member's note says otherwise. The other hybrids are single points on HSE06's path, and the other functionals on r²SCAN's. Each member has its own lowest route, so the partner atoms can differ, as well as what the series changes. A route has a start and an end. Each is this route's own local minimum, with the reactants or the products side by side, and their lowest form can lie well under it. A site alone was relaxed once from the clean stack's structure, with no search for lower forms. Against 10 measured activation energies of H₂'s reaction with dangling bonds and of the H's loss, with zero-point terms, HSE06 was 0.35 eV off on average (16% of their size). That missed our marks, but beat predicting no change between like cases. The others' mean misses were: HISS 0.36 eV (17%), r²SCAN 0.39 eV (18%). At the Si and Ge of a channel, its barriers counted from H₂ in the gas were on average 0.33 eV too low (21%), and its energies to free an H atom 0.48 eV too high (18%). Some of the measured barriers count from H₂ dissolved in the oxide, which could move that first error by 0.1 eV (6%) either way. Those are all in Si, SiGe, SiC or SiO₂, and no other material's, passivant's or step's energy was checked. On SiO₂ on strained Si₀.₇₅Ge₀.₂₅(001): The disorder of so small a cell leaves a built-in field of about 0.5 V/nm in the film, in HSE06, which shifts its levels with depth. The alloy's order has two planes of pure Si and two of half Ge in turn, which a trend with depth will follow. The three planes beside interface 2 have no Ge."}], "members": [{"member": "0%: a vacancy of O, with Si", "note": "In HSE06 and r²SCAN the program warned that an end may lie above its minimum, which would make the barrier from it too low. In HSE06 the path passes a well of at least 0.44 eV, so it is more than one step, and only one of its tops was climbed. In HSE06 the path dips at least 0.44 eV under its end on that side of the top, so the barrier from that dip is higher. In r²SCAN an atom over 5 Å away moves by over 0.4 Å between the ends, so the energies may include a change in the stack itself. In r²SCAN the path passes a well of at least 0.25 eV, so it is more than one step, and only one of its tops was climbed. In r²SCAN the path dips at least 0.25 eV under its end on that side of the top, so the barrier from that dip is higher.", "HSE06": -0.18, "HISS": -0.28, "r²SCAN": -0.2, "r²SCAN+rVV10": -0.18, "RPBE": -0.11}, {"member": "25%: a vacancy of O, with Si₀.₇₅Ge₀.₂₅", "note": "In HSE06 and r²SCAN the program warned that an end may lie above its minimum, which would make the barrier from it too low. In HSE06 the path passes a well of at least 0.38 eV, so it is more than one step, and only one of its tops was climbed. In HSE06 the path dips at least 0.38 eV under its end on that side of the top, so the barrier from that dip is higher. In r²SCAN an atom over 5 Å away moves by over 0.4 Å between the ends, so the energies may include a change in the stack itself. In r²SCAN the path passes a well of at least 0.35 eV, so it is more than one step, and only one of its tops was climbed. In r²SCAN the path dips at least 0.35 eV under its end on that side of the top, so the barrier from that dip is higher.", "HSE06": -0.12, "HISS": -0.23, "r²SCAN": -0.15, "r²SCAN+rVV10": -0.12, "RPBE": -0.03}], "agreement": {"margin": 0.05, "all methods": {"on_each_member's_sign": {"agree": 1, "disagree": 0, "too_close_to_tell": 1}, "on_each_pair's_order": {"agree": 0, "disagree": 0, "too_close_to_tell": 1}}, "HISS against HSE06": {"on_each_member's_sign": {"agree": 2, "disagree": 0}, "on_each_pair's_order": {"agree": 0, "disagree": 0, "too_close_to_tell": 1}, "mean_difference": -0.105, "mean_absolute_difference_as_percent_of_the_mean_size": 70.0, "mean_absolute_difference_in_changes_between_members_as_percent_of_their_mean_size": 16.7}, "r²SCAN against HSE06": {"on_each_member's_sign": {"agree": 2, "disagree": 0}, "on_each_pair's_order": {"agree": 0, "disagree": 0, "too_close_to_tell": 1}, "mean_difference": -0.025, "mean_absolute_difference_as_percent_of_the_mean_size": 16.7, "mean_absolute_difference_in_changes_between_members_as_percent_of_their_mean_size": 16.7}, "r²SCAN+rVV10 against HSE06": {"on_each_member's_sign": {"agree": 2, "disagree": 0}, "on_each_pair's_order": {"agree": 1, "disagree": 0}, "mean_difference": 0.0, "mean_absolute_difference_as_percent_of_the_mean_size": 0.0, "mean_absolute_difference_in_changes_between_members_as_percent_of_their_mean_size": 0.0}, "RPBE against HSE06": {"on_each_member's_sign": {"agree": 1, "disagree": 0, "too_close_to_tell": 1}, "on_each_pair's_order": {"agree": 1, "disagree": 0}, "mean_difference": 0.08, "mean_absolute_difference_as_percent_of_the_mean_size": 53.3, "mean_absolute_difference_in_changes_between_members_as_percent_of_their_mean_size": 33.3}}}]}